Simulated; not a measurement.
{"formula": "Sr2IrPt3Si4", "space_group": "P-4m2", "property": "electric field gradients and quadrupole couplings", "method": {"name": "r²SCAN", "program": "dft", "known_error": "These runs use's own PAW data, which differ from the ground state's."}, "notes": ["The gradients are for atoms at rest. Vzz is the tensor's principal value of largest size. A coupling is the size of eQVzz/h, for the isotope's tabulated quadrupole moment Q (Stone, IAEA, INDC(NDS)-0833, 2021). A site's number counts its element's sites in the structure's order.", "Spin–orbit coupling is left out, which can move the gradients at and beside Ir and Pt. In our tests it moved some heavy elements' by next to nothing, and Bi's in Bi₂Se₃ by over half."], "values": {"sites": {"Sr": {"Vzz_1e21_V_per_m2": 2.5, "asymmetry": 0.23, "isotope": "87Sr", "quadrupole_coupling_size_MHz": 18.5, "highest_NQR_line_MHz": 3.07}, "Ir": {"Vzz_1e21_V_per_m2": -5.87, "asymmetry": 0.0, "Vzz_axis": "along c", "isotope": "191Ir", "quadrupole_coupling_size_MHz": 116, "highest_NQR_line_MHz": 57.9}, "Pt1": {"Vzz_1e21_V_per_m2": 2.1, "asymmetry": 0.0}, "Pt2": {"Vzz_1e21_V_per_m2": -3.01, "asymmetry": 0.71}, "Si1": {"Vzz_1e21_V_per_m2": -3.34, "asymmetry": 0.0}, "Si2": {"Vzz_1e21_V_per_m2": -3.37, "asymmetry": 0.0}, "Si3": {"Vzz_1e21_V_per_m2": 1.42, "asymmetry": 0.8}}}, "structure": {"cell": {"a": 4.184, "c": 10.26}, "sites": [["Sr", "2g", 0, 0.5, 0.2554], ["Ir", "1a", 0, 0, 0], ["Pt", "1b", 0.5, 0.5, 0], ["Pt", "2g", 0, 0.5, 0.6244], ["Si", "1c", 0.5, 0.5, 0.5], ["Si", "1d", 0, 0, 0.5], ["Si", "2g", 0, 0.5, 0.8709]], "relaxed_in": "r²SCAN", "starting_structure": "a calculated one from the Alexandria database"}, "ground_state": {"method": "r²SCAN", "program": "dft", "energy_above_hull_meV_per_atom": 30, "magnetic_order": "none"}, "notes_on_the_results": {"notes": ["By Löwdin's projections in the DFT code, Ir's d orbitals hold 8.08 electrons, and dxy + dx²−y² − (dxz + dyz)/2 − dz² is −0.20, with z along the axis of Vzz. These counts move charge from anions to cations, so they compare only between sites with like neighbours, and to about 0.03 electron. A positive imbalance makes Vzz more positive, but uneven p orbitals, which aren't counted, often outweigh it.", "The gradient at Pt1 and Pt2 is what is left of large parts that cancel.", "The gradient at Ir is less sure than the known error says.", "At Sr, Pt1, Pt2, Si1, Si2 and Si3, a coarser mesh of k-points may change the gradient by up to a quarter, or by 0.04 × 10²¹ V/m² where it is small.", "We haven't compared a gradient at Pt1 and Pt2 with measurement, so the known error doesn't cover it."]}, "run_times": {"this_property": ["r²SCAN single point with electric field gradients (10 atoms, 2,250 k-points): 2.8 min on 4 vCPUs (Intel Xeon).", "r²SCAN single point with electric field gradients on a coarser k-mesh as a check (10 atoms, 1,024 k-points): 98 s on 4 vCPUs (Intel Xeon).", "r²SCAN single point (10 atoms, 486 k-points): 30 s on 4 vCPUs (AMD EPYC).", "Together these used 20 vCPU-minutes."]}}